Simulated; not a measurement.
{"formula": "C28H22Cl2N4O8Re2", "space_group": "P-1", "property": "band gap", "method": {"name": "HSE06, without phonons or spin–orbit coupling, but for the values that name the coupling", "program": "dft", "known_error": ""}, "notes": ["HSE06's band edges were sought on its k-mesh, at points where the ground state's bands lie at or near their edges, and where its own levels pointed to a narrower gap. So a place that symmetry doesn't fix is usually taken from those bands, and is only rough.", "The change that spin–orbit coupling makes to the gap is from HSE06 made self-consistent with it.", "Coordinates of k are in the reciprocal axes of the conventional cell."], "values": {"band_gap_eV": 3.06, "gap_type": "indirect, but nearly direct", "valence_top_at": "Γ", "conduction_bottom_at": "zone-boundary point k = (0.5, 0, 0)", "least_direct_gap_eV": 3.07, "least_direct_gap_at": "near k = (0.37, 0.13, −0.05)", "band_gap_with_spin_orbit_eV": 2.95, "least_direct_gap_with_spin_orbit_eV": 2.98}, "structure": {"cell": {"a": 7.852, "b": 8.017, "c": 12.156, "alpha": 76.85, "beta": 78.39, "gamma": 89.33}, "sites": [["N", "2i", 0.0392, 0.0069, 0.2395], ["N", "2i", 0.205, 0.1201, 0.5771], ["H", "2i", 0.119, 0.374, 0.1073], ["H", "2i", 0.1584, 0.0975, 0.0638], ["H", "2i", 0.1592, 0.7303, 0.5237], ["H", "2i", 0.304, 0.0404, 0.1589], ["H", "2i", 0.294, 0.333, 0.182], ["H", "2i", 0.301, 0.6302, 0.8724], ["H", "2i", 0.3617, 0.3236, 0.4736], ["H", "2i", 0.3799, 0.8666, 0.3447], ["H", "2i", 0.3848, 0.7872, 0.0067], ["H", "2i", 0.4172, 0.3406, 0.8654], ["H", "2i", 0.4798, 0.1683, 0.3211], ["Re", "2i", 0.1056, 0.2331, 0.7254], ["C", "2i", 0.0193, 0.8934, 0.6931], ["C", "2i", 0.023, 0.2952, 0.8687], ["C", "2i", 0.0632, 0.632, 0.3417], ["C", "2i", 0.1503, 0.956, 0.5894], ["C", "2i", 0.1723, 0.2826, 0.1711], ["C", "2i", 0.1804, 0.1008, 0.149], ["C", "2i", 0.2081, 0.8607, 0.5085], ["C", "2i", 0.2655, 0.4253, 0.6785], ["C", "2i", 0.3203, 0.1926, 0.4816], ["C", "2i", 0.3285, 0.9369, 0.4098], ["C", "2i", 0.3845, 0.1053, 0.3963], ["C", "2i", 0.3885, 0.5728, 0.9279], ["C", "2i", 0.435, 0.6612, 0.0042], ["C", "2i", 0.4534, 0.4115, 0.9237], ["O", "2i", 0.0215, 0.671, 0.0427], ["O", "2i", 0.0478, 0.2639, 0.2821], ["O", "2i", 0.1679, 0.5495, 0.3817], ["O", "2i", 0.3657, 0.5399, 0.6484], ["Cl", "2i", 0.3171, 0.0431, 0.8173]], "relaxed_in": "r²SCAN+rVV10", "starting_structure": "a measured one from the Crystallography Open Database"}, "ground_state": {"method": "r²SCAN+rVV10", "program": "dft", "energy_above_hull_meV_per_atom": 229, "band_gap_eV": 2.28, "band_gap_with_spin_orbit_eV": 2.21, "magnetic_order": "none"}, "run_times": {"this_property": ["HSE06 single point with band energies (66 atoms, 12 k-points, bands at 7 k-points): 47 s on 32 vCPUs (Intel Xeon).", "HSE06 single point with band energies (66 atoms, 6 k-points, bands at 3 k-points): 52 s on 16 vCPUs (Intel Xeon).", "HSE06+SOC single point with band energies (66 atoms, 6 k-points, bands at 3 k-points): 4.3 min on 32 vCPUs (Intel Xeon).", "Together these used 2.9 vCPU-hours."]}}